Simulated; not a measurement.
{"formula": "SrRhGeN", "space_group": "P4/nmm", "property": "electric field gradients and quadrupole couplings", "method": {"name": "r²SCAN", "program": "dft", "known_error": "In our tests on 74 crystals, 83 quadrupole couplings of various elements lay typically 10% from the measured ones, and within 25% four times in five, though small ones can be far off."}, "notes": ["The gradients are for atoms at rest. Vzz is the tensor's principal value of largest size. A coupling is the size of eQVzz/h, for the isotope's tabulated quadrupole moment Q (Stone, IAEA, INDC(NDS)-0833, 2021)."], "caution": "Some of these results are doubtful; see the notes after them.", "values": {"sites": {"Sr": {"Vzz_1e21_V_per_m2": -0.86, "asymmetry": 0.0, "isotope": "87Sr", "quadrupole_coupling_size_MHz": 6.36, "highest_NQR_line_MHz": 1.06}, "Rh": {"Vzz_1e21_V_per_m2": 8.5, "asymmetry": 0.0}, "Ge": {"Vzz_1e21_V_per_m2": -10.5, "asymmetry": 0.0, "isotope": "73Ge", "quadrupole_coupling_size_MHz": 49.7, "highest_NQR_line_MHz": 8.28}, "N": {"Vzz_1e21_V_per_m2": 2.59, "asymmetry": 0.0, "Vzz_axis": "along c (towards a neighbouring Ge)", "isotope": "14N", "quadrupole_coupling_size_MHz": 1.28, "highest_NQR_line_MHz": 0.96}}}, "structure": {"origin_choice": 2, "cell": {"a": 4.023, "c": 8.781}, "sites": [["Sr", "2c", 0.25, 0.25, 0.3561], ["Rh", "2a", 0.75, 0.25, 0], ["Ge", "2c", 0.25, 0.25, 0.8472], ["N", "2c", 0.25, 0.25, 0.6418]], "relaxed_in": "r²SCAN", "starting_structure": "a calculated one from the Alexandria database"}, "ground_state": {"method": "r²SCAN", "program": "dft", "energy_above_hull_meV_per_atom": 0, "magnetic_order": "none"}, "notes_on_the_results": {"notes": ["By Löwdin's projections, N's p orbital along the axis of Vzz holds 1.31 electrons, and the two across it 1.46 each on average. These counts move charge from anions to cations, so they compare only between sites with like neighbours, and to about 0.03 electron. In our tests an imbalance of under 0.2 electron followed the gradient poorly.", "At Sr, Rh and Ge, a coarser mesh of k-points may change the gradient by up to a quarter, or by 0.04 × 10²¹ V/m² where it is small."]}, "run_times": {"this_property": ["r²SCAN single point with electric field gradients (8 atoms, 2,700 k-points): 12 s on 16 vCPUs (AMD EPYC).", "r²SCAN single point with electric field gradients (8 atoms, 1,210 k-points): 29 s on 4 vCPUs (AMD EPYC).", "r²SCAN single point (8 atoms, 576 k-points): 22 s on 4 vCPUs (AMD EPYC).", "Together these used 6.6 vCPU-minutes."]}}